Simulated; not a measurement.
{"formula": "BaCu(TeO3)2", "space_group": "C2/c", "property": "band gap and magnetic moments under pressure", "method": {"name": "r²SCAN, from cells of slightly less and more volume with the shape and atoms relaxed, at 0 K", "program": "dft", "known_error": "In our tests of r²SCAN on nine mostly stiff crystals without moments, the gap's dE/d ln V was on average 1.0 eV from the measured one and its dE/dP 7 meV per GPa, though a soft crystal's error per GPa can be many times that, and those tests say nothing of a magnet's slopes."}, "notes": ["The slopes leave out spin–orbit coupling, which can change them.", "The remaining notes are on the crystal's structure and ground state.", "r²SCAN binds monovalent Cu in oxides too weakly against divalent Cu and the metal, by about 0.1 eV for each Cu atom in our test against measurement. So it makes Cu₂O unstable against CuO and Cu, though the real one is stable.", "r²SCAN can choose the wrong magnetic order, or give one to a crystal that really has none."], "caution": "Some of these results are doubtful; see the notes after them.", "values": {"gap_slope_with_pressure_meV_per_GPa": -5.5, "gap_slope_with_log_volume_eV": 0.2, "least_direct_gap_slope_with_log_volume_eV": 0.25, "log_moment_slope_with_log_volume": -0.09, "hydrostatic_bulk_modulus_GPa": 35.8}, "structure": {"cell": {"a": 8.372, "b": 5.297, "c": 16.097, "beta": 90.08}, "sites": [["Ba", "4e", 0, 0.0359, 0.25], ["Cu", "4a", 0, 0, 0], ["Te", "8f", 0.1519, 0.4985, 0.4153], ["O", "8f", 0.0503, 0.187, 0.9016], ["O", "8f", 0.0342, 0.2964, 0.0709], ["O", "8f", 0.1882, 0.4373, 0.3042]], "relaxed_in": "r²SCAN", "starting_structure": "a calculated one from the Open Quantum Materials Database"}, "ground_state": {"method": "r²SCAN", "program": "dft", "energy_above_hull_meV_per_atom": 21, "band_gap_eV": 1.79, "band_gap_with_spin_orbit_eV": 1.79, "magnetic_order": "antiferromagnetic"}, "notes_on_the_results": {"notes": ["With 2% less and more volume (steps of 0.02 in ln V), and the shape and atoms relaxed, in the same magnetic order, the pressure changes by +0.74 and −0.69 GPa, which is a bulk modulus of 35.8 GPa. Each 1% of volume changes a by 0.66%, b by 0.38% and c by −0.04%, and the angles too.", "The r²SCAN gap changes by −5 meV when squeezed and by +3 meV when stretched, so dE/d ln V is 0.20 eV and dE/dP is −5.5 meV per GPa.", "The least direct gap changes by −6 meV when squeezed and by +4 meV when stretched, so its dE/d ln V is 0.25 eV and its dE/dP is −7.0 meV per GPa.", "The integral of the spin density's size, which is 0.11 μB per atom, changes by +0.17% when squeezed and by −0.17% when stretched, so d ln m/d ln V is −0.09.", "A slope of under 1 eV in the volume is within the method's error, so even its sign is unsure.", "The remaining notes are on the crystal's structure and ground state.", "Without a U, the gap in r²SCAN of a compound with moments on an open d shell can be several times too narrow."]}, "run_times": {"this_property": ["r²SCAN relaxation in a fixed cell, 11 runs (40 atoms, 64 k-points, spin-polarised): from 81 s (3 steps) to 3.5 min (7 steps) on 16 vCPUs, summing to 24 min.", "r²SCAN single point with band energies, 3 runs (40 atoms, 64 k-points, bands at 52 k-points, spin-polarised): 90 to 94 s each on 16 vCPUs, summing to 4.6 min.", "Together these used 7.8 vCPU-hours."]}}